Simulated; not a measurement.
{"formula": "AgIn5Se4S4", "space_group": "P-42m", "property": "second-order optical susceptibility", "method": {"name": "r²SCAN perturbation theory to third order, for the electrons at low frequency with the ions held, on the structure from r²SCAN+rVV10", "program": "The DFT code, with our own scripts for the figures over directions", "known_error": "In our tests on CdTe, ZnGeP₂, GaAs and ZnO, whose gaps in r²SCAN are under 1.5 eV, the largest entries were 1.2, 1.2, 1.35 and 3.2 times those measured with infrared light (ZnO's by Zu et al., arXiv:2304.14532), and a smaller entry was far rougher."}, "notes": ["The response has local fields but no excitons, and keeps r²SCAN's own gap, which is about 0.7 eV on its k-mesh, though a mesh can miss the band edges.", "d is half of χ⁽²⁾, in Voigt's notation with x, y and z along a, b and c. Symmetry, and Kleinman's at low frequency, gives the entries that aren't listed, and all change sign in the inverted crystal.", "A powder's d is Kurtz and Perry's root mean square over orientations, which ignores phase matching. The largest d is a size, without its sign.", "A direction in square brackets is a lattice vector's.", "The remaining notes are on the crystal's structure and ground state.", "r²SCAN+rVV10 puts Cu's and Ag's filled d levels too high, so such a compound's gap is typically 0.6 to 1.1 eV too narrow, and can close."], "structure": {"cell": {"a": 5.71, "c": 11.484}, "sites": [["Ag", "1a", 0, 0, 0], ["In", "1b", 0.5, 0.5, 0.5], ["In", "4m", 0, 0.5, 0.2566], ["Se", "4n", 0.2755, 0.2755, 0.1227], ["S", "4n", 0.2338, 0.2338, 0.6081]], "relaxed_in": "r²SCAN+rVV10", "starting_structure": "a calculated one, made by putting other elements into a structure from the Materials Project or the Crystallography Open Database and relaxing it with the learned potential PET-OMat"}, "values": {"powder_d_pm_per_V": 26.6, "largest_d_with_pump_and_harmonic_polarised_alike_pm_per_V": 36.3, "light_polarised_for_that_d": "along [221]", "d_pm_per_V": {"d14": 31.5}, "refractive_indices_for_light_polarised": {"across c": 2.571, "along c": 2.552}, "miller_ratio_pm_per_V": 0.153}, "ground_state": {"method": "r²SCAN+rVV10", "program": "dft", "energy_above_hull_meV_per_atom": 37, "magnetic_order": "none"}, "notes_on_the_results": {"notes": ["Miller's ratio is the powder's d over the cube of the mean linear susceptibility. The run bounds its own numerical error at 0.01 pm/V in an entry of d."]}, "run_times": {"this_property": ["r²SCAN DFPT Raman tensors and χ⁽²⁾ with their ground state (14 atoms, 32 k-points, 256-point k-mesh for the density and further k-points of its own for the field's response): 5.8 min on 16 vCPUs (AMD EPYC)."]}}